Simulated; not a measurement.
{"formula": "Ca3La2Ag4", "space_group": "P-3m1", "property": "magnetic ground state among collinear orders", "method": {"name": "r²SCAN", "program": "dft", "known_error": "On metals with no moment on V to Ni or in an f shell in our tests, it told rightly whether a magnet has a net moment or is an antiferromagnet in 4 of 7, gave moments to 7 of 18 that have no magnetic order, and made weak magnets' moments several times too large. Its competing phases and elements may have used any of our builds. Put on one zero, their energies agreed within 0.13 meV per atom in nine of ten, but about one magnetic run in fifty ended in another state."}, "notes": ["The moments are spins alone, and a site's is that within a sphere whose radius is about 0.4 of its atom's shortest bond.", "A label such as Ca2 counts that element's sites, in the structure's order.", "The polarisation is averaged over about 0.1 eV."], "caution": "Some of these results are doubtful; see the notes after them.", "structure": {"cell": {"a": 5.279, "c": 10.379}, "sites": [["Ca", "1a", 0, 0, 0], ["Ca", "2d", "1/3", "2/3", 0.4096], ["La", "2d", "1/3", "2/3", 0.7938], ["Ag", "2c", 0, 0, 0.3598], ["Ag", "2d", "1/3", "2/3", 0.0948]], "relaxed_in": "r²SCAN", "starting_structure": "a calculated one from the Alexandria database"}, "values": {"magnetic_order": "ferromagnetic", "kind_of_order_is_decided_in_this_method": false, "net_moment_μB_per_formula_unit": 0.96, "magnetisation_T": 0.045, "site_moments_μB": {"Ca2": 0.08, "La": 0.07}, "spin_polarisation_at_fermi_level_percent": 9, "list_of_orders": [{"order": "parallel spins", "energy_meV_per_magnetic_atom": 0}, {"order": "no moments", "energy_meV_per_magnetic_atom": 17.3}]}, "ground_state": {"method": "r²SCAN", "program": "dft", "energy_above_hull_meV_per_atom": 77}, "notes_on_the_results": {"notes": ["By their coarse meshes of k-points, the list's energies can be several meV off.", "The magnetic order is undecided, since a rougher run with opposed spins, which are slight within the atomic spheres, ended near or below parallel spins and wasn't followed up. The values are for the lowest of the other states. DFT often gives a metal weak moments that the real one lacks, so this one's may not be real.", "No state is clearly lower than this one, of those found from seven collinear starts. The list's distances and energies, per La, are from rougher runs with fewer k-points, on the structure relaxed from parallel spins. With the two compared states relaxed and with the full k-points, the best other state lies 17.5 meV per La higher. Most of the moment lies outside the spheres of the atoms that count as magnetic, so these energies aren't couplings between those atoms' spins. One rougher run, whose opposed spins are slight within the atomic spheres, ended 0.1 meV per La above parallel spins, and isn't counted among the other states. So parallel spins may lead by less or not at all."]}}